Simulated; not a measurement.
{"property": "adsorption energy beyond DFT", "adsorbate": "HfCl4", "adsorbate_name": "hafnium tetrachloride", "adsorbate_formula": "Cl4Hf", "surface": "bare bixbyite Y₂O₃(111)", "series": ["Adsorption of compounds of Hf on bare bixbyite Y₂O₃(111), changing the ligands", "Adsorption of the compounds MCl4 on bare bixbyite Y₂O₃(111), changing the central atom M", "Adsorption of HfCl4 on bare oxides, changing the oxide", "Adsorption of HfCl4 on bixbyite Y₂O₃(111), changing how the surface is ended"], "definition": "The energy of the slab with one adsorbate, less those of the relaxed clean slab and the free adsorbate, so that a negative one means binding. It has no zero-point, thermal or spin–orbit term.", "slab": "The slab was cut from the bulk crystal, with 3 trilayers, of which the lowest is held. Its back is bare and relaxed. Its cell has 72 O and 48 Y, and one adsorbate on one side, which is 0.52 per nm².", "structures": "A value beyond DFT is from single points on r²SCAN+rVV10's lattice and structures, and not at its own minimum. The structure with the adsorbate is the lowest found in which it stays whole, from poses that learned potentials proposed. Its Hf is bonded to 1 O of the surface; 2 of its Cl are each bonded to 1 Y of the surface; 1 of its Cl is bonded to 2 Y of the surface.", "methods": {"RPA": "Exact exchange and the RPA's correlation on PBEsol's orbitals, with PAW, cutoffs of 570 eV for the orbitals and 200 eV for the response, and the DFT code's own corrections for that cutoff and for the mesh. It takes the whole slab, without spin, in a cell 22 Å high, with the Γ point, and the free adsorbate in a box. rSE adds renormalised single excitations.", "the functionals": "Plane-wave PAW DFT, with a dipole correction and Gaussian smearing of 0.01 eV, extrapolated to none. r²SCAN+rVV10 relaxed the slabs at a cutoff of 570 eV with the Γ point. rev-vdW-DF2, RPBE-D3, HSE06-D3 and ωB97M-V are self-consistent single points on those structures, at 510 eV (570 for ωB97M-V). D3 is the dftd3 library's, with zero damping for RPBE and Becke–Johnson damping for HSE06. The free adsorbate is in a box, at Γ. The DFT code's cutoffs are the middle of a smooth edge, and its single points have its search for lower electronic states. The slab's runs have no spin, and that with the adsorbate was tested for a magnetic state."}, "known_errors": {"beyond DFT": "This sort of face and adsorbate is unchecked against measurements. Against 13 measured energies of small molecules on bare TiO₂, RPA+rSE erred by 0.23 eV (29%) on average, nearly all by binding too strongly, which missed our marks; RPA erred by 0.06 eV (8%) on average, which met our marks; r²SCAN+rVV10 erred by 0.14 eV (18%) in the same cases. rSE can overshoot in bonds to a metal with an empty d shell. In 76 adsorptions on covalent faces, mostly weak ones (with a median of 0.4 eV), correcting a cluster to CCSD(T) moved RPA+rSE by 0.03 eV (6%) on average, and the RPA alone lay 0.09 eV (17%) from the result. In tests of convergence alone, a finer mesh or a higher response cutoff moved the RPA by 0.01 eV (1%) on average.", "the functionals": "Against 25 measured energies of small molecules on bare MgO, TiO₂ and ZnO, r²SCAN+rVV10 passed our check. It missed them by 0.12 eV on average (20% of their mean), always binding too strongly, and changes between like cases by 0.08 eV (23%). The other methods' errors in the energies were 9% in rev-vdW-DF2, 17% in RPBE-D3, 24% in HSE06-D3 and 19% in ωB97M-V. None of those adsorbates had Cl or Hf, so this case counts as unchecked. In 76 adsorptions of molecules on silicon and, less often, its oxide and nitride, mostly weak ones, the mean differences from our values corrected to CCSD(T) were 8% (0.05 eV) for r²SCAN+rVV10, 10% for rev-vdW-DF2, 12% for ωB97M-V, 15% for RPBE-D3 and 17% for HSE06-D3. In 70 random cases, two searches that were at least as thorough as this one differed by over 0.05 eV in five (by up to 1.2 eV, or about 50%), and in a sixth only one of them found a minimum with the molecule whole. So a lower structure is missed in a few per cent or more. In 25 cases, 1.3 to 2 times the area moved the energy by 0.02 eV on average (1%), and 0.19 at most. In 27 cases on nine crystalline faces, a slab half as thick again moved it by 0.01 eV on average (1%) and 0.08 at most, but on rutile TiO₂(110) the thickness moved it by up to 0.3 eV (12%)."}, "notes": ["In r²SCAN+rVV10 the search also met a lower product of a reaction, so the whole adsorbate is at best metastable."], "adsorption_energy_eV": {"RPA+rSE": -3.79, "RPA": -3.61, "r²SCAN+rVV10": -3.87, "rev-vdW-DF2": -3.41, "RPBE-D3": -3.24, "HSE06-D3": -4.14, "ωB97M-V": -4.02}, "agreement": "All the methods agree on the sign.", "parts_of_RPA+rSE_eV": {"without_correlation": -2.71, "RPA_correlation": -0.9, "single_excitations": -0.18}, "structure": {"about": "In Å, from the slab's nearest atom, with z along the outward normal.", "cell_ang": [[14.966, 0.0, 0.0], [-7.483, 12.961, 0.0], [0.0, 0.0, 29.0]], "adsorbate": ["Hf -0.92 -0.03 1.64", "Cl 0.45 0.23 3.50", "Cl -3.38 -0.19 1.16", "Cl -1.44 2.41 1.31", "Cl -1.00 -2.51 1.63"], "nearest_atoms_of_the_slab": ["O 0.00 0.00 0.00", "Y -0.06 -2.23 -1.08", "Y -1.84 1.00 -1.33", "O -2.11 -1.25 -1.53", "Y -4.15 -2.27 -1.22", "O -0.24 2.42 -1.82", "Y 0.18 4.49 -0.85", "O -3.62 2.15 -1.54", "O -5.86 -0.76 -1.43", "O 1.83 3.28 -0.05", "O 1.90 -3.10 -0.55", "O -0.47 -4.24 -1.69", "Y -5.76 1.46 -1.29"]}, "run_times": ["the RPA on PBEsol's orbitals, in the DFT code, 2 runs (120 to 125 atoms): 113 to 120 s each on one H200.", "the RPA on PBEsol's orbitals, for the free adsorbate, in the DFT code (5 atoms): 23 s on one H100."]}